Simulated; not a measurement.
{"formula": "SrYCuTe3", "space_group": "Pnma", "property": "spin–orbit splittings at the band edges", "method": {"name": "r²SCAN with spin–orbit coupling", "program": "dft", "known_error": "In our tests on 11 semiconductors with no atom heavier than tellurium, r²SCAN's split-off energies were typically 5% under the measured ones (in Carrier and Wei, arXiv:cond-mat/0403409), while its gaps are usually too narrow, and its spin splittings have had only one test against measurement (Sakano et al., arXiv:1205.3005)."}, "notes": ["The bands, and so the gap, were made self-consistent with spin–orbit coupling, with no atom moved.", "The crystal has an inversion, which with time reversal keeps every level twofold, so no band's spins are split.", "The remaining notes are on the crystal's structure and ground state.", "r²SCAN+rVV10 puts Cu's and Ag's filled d levels too high, so such a compound's gap is typically 0.6 to 1.1 eV too narrow, and can close.", "With spin–orbit coupling a gap in r²SCAN+rVV10 is usually too narrow, so it needn't be nearer the real one than the gap without."], "caution": "Some of these results are doubtful; see the notes after them.", "structure": {"cell": {"a": 11.339, "b": 4.322, "c": 14.416}, "sites": [["Sr", "4c", 0.229, 0.25, 0.0036], ["Y", "4c", 0.4812, 0.25, 0.2454], ["Cu", "4c", 0.2596, 0.25, 0.721], ["Te", "4c", 0.0825, 0.25, 0.6049], ["Te", "4c", 0.2344, 0.25, 0.3288], ["Te", "4c", 0.4491, 0.25, 0.6132]], "relaxed_in": "r²SCAN+rVV10", "starting_structure": "a calculated one from the Open Quantum Materials Database"}, "values": {"r²SCAN_gap_without_the_coupling_eV": 0.87, "r²SCAN_gap_with_the_coupling_eV": 0.67, "valence_top_at": "Γ", "conduction_bottom_at": "Γ", "valence_spin_splitting_meV": 0, "valence_spin_splitting_coefficient_α_eV_Å": 0, "conduction_spin_splitting_meV": 0, "conduction_spin_splitting_coefficient_α_eV_Å": 0}, "ground_state": {"method": "r²SCAN+rVV10", "program": "dft", "energy_above_hull_meV_per_atom": 0, "magnetic_order": "none"}, "notes_on_the_results": {"notes": ["Without the coupling, the valence edge at Γ has three levels within 168 meV. With it, the second pair of levels there lies 96 meV lower than the first, and the third 298 meV lower. The closest fit to one threefold level has a split-off energy of 210 meV. That doesn't count as a value, since without the coupling another level lies only 98 meV beyond them, and may be among those pairs.", "Without the coupling, the conduction edge isn't a threefold level that lies clear of the other bands, so it gets no split-off energy.", "The remaining notes are on the crystal's structure and ground state.", "The ground state's band edges weren't searched for again with spin–orbit coupling, so its gap with that may be too wide."]}, "run_times": {"this_property": ["r²SCAN single point (24 atoms, 12 k-points): 32 s on 4 vCPUs (Intel Xeon).", "r²SCAN single point (24 atoms, 60 k-points): 27 s on 16 vCPUs (Intel Xeon).", "r²SCAN single point with band energies, 2 runs (24 atoms, 40 k-points): 22 s (bands at 4 k-points) and 34 s (bands at 64 k-points) on 16 vCPUs (Intel Xeon).", "r²SCAN+SOC single point with band energies (24 atoms, 24 k-points, with a search for the band edges over many further k-points): 47 s on 16 vCPUs (Intel Xeon).", "Together these used 37 vCPU-minutes."]}}